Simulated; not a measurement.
{"formula": "InGa2N3", "space_group": "Cmc2_1", "property": "elastic stiffness", "method": {"name": "r²SCAN, from the stresses under strains of about 1% with the atoms relaxed, at 0 K", "program": "dft", "known_error": "In our tests of r²SCAN on semiconductors and insulators without moments, the bulk modulus was typically 6% from the measured one (167 crystals), and the shear modulus 4%, mostly too high (57)."}, "notes": ["The constants are the independent ones, in Voigt's notation, with x along a and y in the plane of a and b.", "The first three moduli are a polycrystal's, as Hill's means of Reuss's and Voigt's bounds, and they give the sound speeds and the Debye temperature. The hydrostatic bulk modulus is a single crystal's, in the limit of zero pressure. The minimum conductivity is Cahill's estimate of what vibrations alone would carry in the same solid fully disordered, at high temperature, and isn't the crystal's.", "An elastically stable crystal can still have unstable vibrations.", "The remaining notes are on the crystal's structure and ground state.", "The gap in r²SCAN is typically 20 to 30% too narrow, by our tests."], "values": {"bulk_modulus_GPa": 176, "shear_modulus_GPa": 90.5, "young_modulus_GPa": 232, "poisson_ratio": 0.28, "elastically_stable": true, "elastic_constants_GPa": {"C11": 309, "C12": 127, "C13": 98.0, "C22": 308, "C23": 97.7, "C33": 324, "C44": 81.9, "C55": 78.9, "C66": 89.5}, "density_g_per_cm3": 6.5, "hydrostatic_bulk_modulus_GPa": 176, "bulk_modulus_bounds_GPa": [176, 176], "shear_modulus_bounds_GPa": [89.7, 91.3], "universal_anisotropy_index": 0.09, "bulk_over_shear_modulus": 1.95, "young_moduli_along_x_y_z_GPa": [246, 244, 280], "linear_compressibilities_along_x_y_z_per_TPa": [1.84, 1.87, 1.97], "longitudinal_sound_speed_km_per_s": 6.76, "transverse_sound_speed_km_per_s": 3.73, "mean_sound_speed_km_per_s": 4.16, "debye_temperature_K": 532, "minimum_lattice_thermal_conductivity_W_per_m_K": 1.5}, "structure": {"cell": {"a": 9.919, "b": 5.72, "c": 5.335}, "sites": [["In", "4a", 0, 0.1751, 0], ["Ga", "8b", 0.1705, 0.3366, 0.4968], ["N", "4a", 0, 0.1926, 0.5935], ["N", "8b", 0.1804, 0.3467, 0.1304]], "relaxed_in": "r²SCAN", "starting_structure": "a calculated one from the Materials Project"}, "ground_state": {"method": "r²SCAN", "program": "dft", "energy_above_hull_meV_per_atom": 12, "magnetic_order": "none"}, "run_times": {"this_property": ["r²SCAN relaxation in a fixed cell for the elastic constants, 6 runs (12 atoms, 120 k-points, 4 steps): 22 to 92 s each on 4 vCPUs, summing to 4.2 min."]}}